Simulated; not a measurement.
{"formula": "Ca3Al3N5", "space_group": "P-1", "property": "lattice thermal conductivity", "of": {"temperature_K": 600}, "method": {"name": "the phonons' Boltzmann equation with three-phonon, four-phonon and isotope scattering, and wave-like tunnelling between branches, on forces from r²SCAN", "program": "The DFT code, phono3py 4.13 and FourPhonon 1.3, with our own scripts for the force constants", "known_error": "In our test of r²SCAN near 300 K on 44 crystals that are bonded in three dimensions, it lay typically 13% above single crystals' measured values and 50% above polycrystals', and one in ten was off by a factor of 2."}, "notes": ["The crystal is taken as perfectly ordered, and any mixing of its elements on one kind of site, as in a solid solution, would usually lower the conductivity, and greatly if their masses differ widely.", "The conductivity is a mean over directions, for the perfect lattice as it is at 0 K, whether or not that survives to this temperature.", "The force constants were fitted to the forces in 142 randomly displaced supercells, with Born charges found by perturbation theory with r²SCAN.", "The strongest bonds set the cubic forces' share, which says little of a loosely held atom.", "The carriers' medians are weighted by the heat that each mode carries, and that of the free path needn't be the product of the other two. These medians follow whichever modes still carry the heat, so more scattering can raise them.", "Branches are counted from the lowest at each wavevector.", "The phonons' mesh has 315 wavevectors, and a listed mode's share of the heat is that of all its equivalent wavevectors together. The modes nearest Γ also stand for the longer waves that the mesh misses, so their shares, and those of the lowest frequencies, depend on the mesh. The four-phonon rates are sampled at random, so the lifetime and share of a mode that is scattered mostly that way can be far off.", "Tunnelling between branches is in the conductivity, and is left out of the shares of the heat and of the medians.", "An element's sites are numbered in the order in which the structure lists them.", "Wavevectors q are in the reciprocal axes of the conventional cell.", "The remaining notes are on the crystal's structure and ground state.", "The gap in r²SCAN is typically 20 to 30% too narrow, by our tests."], "structure": {"cell": {"a": 5.626, "b": 6.91, "c": 8.286, "alpha": 108.28, "beta": 104.55, "gamma": 95.87}, "sites": [["Ca", "2i", 0.163, 0.1416, 0.2009], ["Ca", "2i", 0.1664, 0.3619, 0.8833], ["Ca", "2i", 0.3107, 0.9234, 0.6066], ["Al", "2i", 0.2057, 0.4532, 0.571], ["Al", "2i", 0.3746, 0.6231, 0.2898], ["Al", "2i", 0.4062, 0.8143, 0.9693], ["N", "2i", 0.113, 0.563, 0.3859], ["N", "2i", 0.2472, 0.7237, 0.1097], ["N", "2i", 0.2628, 0.022, 0.8978], ["N", "2i", 0.3365, 0.2094, 0.517], ["N", "2i", 0.4646, 0.6037, 0.7852]], "relaxed_in": "r²SCAN", "starting_structure": "a calculated one from the Materials Project"}, "values": {"conductivity_W_per_m_K": 3.1, "conductivity_by_axis_W_per_m_K": {"a": 3.4, "b": 2.8, "c": 3.3}, "principal_conductivities_W_per_m_K": [2.7, 3.0, 3.6], "isotopically_pure_conductivity_W_per_m_K": 3.1, "conductivity_in_100_nm_grains_W_per_m_K": 2.6, "conductivity_by_axis_within_one_100_nm_grain_W_per_m_K": {"a": 2.9, "b": 2.4, "c": 2.8}, "frequency_below_which_heat_is_carried_in_100_nm_grains_cm-1": {"50%": 88, "90%": 451}, "percent_of_heat_by_the_lowest_three_branches_in_100_nm_grains": 53, "lattice_thermal_diffusivity_mm2_per_s": 1.1, "isochoric_heat_capacity_MJ_per_m3_K": 2.85, "heat_carriers": {"median_free_path_nm": 17, "median_speed_km_per_s": 4.4, "median_lifetime_ps": 3.3, "percent_of_heat_capacity_that_carries_half_the_heat": 0.33}, "frequency_below_which_heat_is_carried_cm-1": {"50%": 74, "90%": 401}, "percent_of_heat_by_frequency_cm-1": {"0 to 100": 62, "100 to 200": 15, "200 to 300": 7, "300 to 400": 6, "400 to 500": 4, "500 to 600": 2, "over 600": 4}, "percent_of_heat_by_branch": {"1": 20, "2": 24, "3": 18, "4": 2, "5": 2, "6": 2, "7 to 66": 30}, "modes_that_carry_the_most_heat": [{"branch": 2, "at": "q = (1/9, 0, 0)", "equivalent_wavevectors": 2, "frequency_cm-1": 33, "speed_km_per_s": 6.1, "lifetime_ps": 18, "percent_of_heat": 4.3}, {"branch": 3, "at": "q = (0, 0, 1/5)", "equivalent_wavevectors": 2, "frequency_cm-1": 73, "speed_km_per_s": 8.3, "lifetime_ps": 6.3, "percent_of_heat": 3.5}, {"branch": 3, "at": "q = (1/9, 0, 0)", "equivalent_wavevectors": 2, "frequency_cm-1": 58, "speed_km_per_s": 8.1, "lifetime_ps": 7.5, "percent_of_heat": 3.3}, {"branch": 2, "at": "q = (0, 1/7, 0)", "equivalent_wavevectors": 2, "frequency_cm-1": 40, "speed_km_per_s": 5.6, "lifetime_ps": 14, "percent_of_heat": 3.1}, {"branch": 3, "at": "q = (0, 1/7, 0)", "equivalent_wavevectors": 2, "frequency_cm-1": 61, "speed_km_per_s": 7.9, "lifetime_ps": 6.8, "percent_of_heat": 3.0}, {"branch": 1, "at": "q = (1/9, 0, −1/5)", "equivalent_wavevectors": 2, "frequency_cm-1": 46, "speed_km_per_s": 5.4, "lifetime_ps": 10, "percent_of_heat": 2.4}, {"branch": 2, "at": "q = (0, 0, 1/5)", "equivalent_wavevectors": 2, "frequency_cm-1": 44, "speed_km_per_s": 5.0, "lifetime_ps": 12, "percent_of_heat": 2.3}, {"branch": 2, "at": "q = (0, 1/7, −1/5)", "equivalent_wavevectors": 2, "frequency_cm-1": 44, "speed_km_per_s": 5.9, "lifetime_ps": 7.8, "percent_of_heat": 2.2}], "heat_capacity_weighted_anharmonic_linewidth_percent_of_frequency": 3.6, "cubic_forces_at_classical_thermal_displacements_percent_of_harmonic": 19, "four_phonon_percent_of_heat_carrying_phonons_scattering": 16, "tunnelling_percent_of_conductivity": 29}, "ground_state": {"method": "r²SCAN", "program": "dft", "energy_above_hull_meV_per_atom": 0, "magnetic_order": "none"}, "notes_on_the_results": {"notes": ["The direction of the lowest principal value lies 24° from the normal to a and c.", "The conductivity would be 16% higher without four-phonon scattering, and unchanged in the relaxation-time approximation.", "Our own correction for the longest sound waves, which phono3py's mesh samples poorly, gives 13% of the conductivity.", "The grains' walls are taken to scatter every phonon. The conductivity in grains includes 0.90 W/(m K) of tunnelling, which was calculated again with the walls' scattering added to the modes' widths. The values by axis within one grain include tunnelling.", "Tunnelling isn't calculated again for the mean values without four-phonon scattering and with one isotope of each element, but is held at 0.89 W/(m K).", "By the fitted force constants, the lowest optical mode at Γ is 90 cm⁻¹, with 75% of its kinetic energy on Ca (47% on Ca3 and 23% on Ca1), 13% on N and 11% on Al; and the lowest mode of the waves that double the cell, at q = (0, 1/2, 1/2), is 75 cm⁻¹, with 54% of its kinetic energy on Ca (42% on Ca1), 25% on N (10% on N5) and 21% on Al (12% on Al2). A mode can be low because its atoms are heavy, so these shares needn't show which atom is held most loosely.", "A separate calculation of its harmonic spectrum, by frozen waves, found no imaginary mode at its own wavevectors."]}, "run_times": {"this_property": ["Drawing of randomly displaced supercells: 4 s on 4 vCPUs (Intel Xeon).", "r²SCAN single point, 105 runs: from 9 s (66 atoms, 4 k-points) to 1.9 min (110 atoms, 6 k-points) on 4 vCPUs, summing to 51 min.", "r²SCAN single point, 38 runs: from 9 s (110 atoms, 2 k-points) to 24 s (110 atoms, 6 k-points) on 16 vCPUs, summing to 8.8 min.", "r²SCAN single point, 3 runs (110 atoms, 6 k-points): 3 s each on one H100 GPU, summing to 9 s.", "r²SCAN DFPT permittivity and Born charges with their ground state (22 atoms, 36 k-points, further k-points of its own for the field's response): 4.0 min on 4 vCPUs (AMD EPYC 7R43).", "phono3py and FourPhonon, phonon Boltzmann transport with three-phonon scattering and randomly sampled four-phonon processes, after a fit of force constants to given forces (22 atoms, 315 three-phonon q-points): 20 min on 16 vCPUs (AMD EPYC).", "Together these used 11 vCPU-hours and 9 s of an H100."]}}